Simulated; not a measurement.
{"formula": "Ca6GeO8", "space_group": "Fm-3m", "property": "Raman spectrum", "method": {"name": "harmonic modes at Γ, from force constants, Born charges and Raman tensors by perturbation theory in r²SCAN, with Placzek's formula for a powder's areas at 532 nm and 300 K, off resonance", "program": "The DFT code, with our own scripts for the modes, their symmetries and their areas", "known_error": "In our tests on 40 insulators, half of 110 measured Raman lines were met within 1.4%, and nine in ten within 7%; the line of largest area was the one that is measured strongest in 8 of 10 crystals (whose spectra we took from memory), and no efficiency was set against a measured one."}, "notes": ["Strongest means of largest area. Widths aren't calculated, and a narrow line may stand taller.", "Only a few kinds of bond are examined in naming a mode's motion, so it may also stretch others.", "The remaining notes are on the crystal's structure and ground state.", "The gap in r²SCAN is typically 20 to 30% too narrow, by our tests."], "structure": {"cell": {"a": 9.4}, "sites": [["Ca", "24d", 0, 0.25, 0.25], ["Ge", "4a", 0, 0, 0], ["O", "8c", 0.25, 0.25, 0.25], ["O", "24e", 0.2092, 0, 0]], "relaxed_in": "r²SCAN", "starting_structure": "a calculated one from the Alexandria database"}, "values": {"lines_allowed_by_symmetry": 4, "strongest_line_cm-1": 535, "strongest_line_percent_of_area": 62, "strongest_line_efficiency_1e-9_per_cm_per_sr": 31, "total_efficiency_1e-9_per_cm_per_sr": 50, "lines": [{"frequency_cm-1": 312, "symmetry": "Eg", "area_percent_of_strongest": 24, "kinetic_energy_and_motion": "O 100%; stretches Ge–O antisymmetrically"}, {"frequency_cm-1": 377, "symmetry": "T2g", "area_percent_of_strongest": 35, "kinetic_energy_and_motion": "O 100%"}, {"frequency_cm-1": 524, "symmetry": "T2g", "area_percent_of_strongest": 3, "kinetic_energy_and_motion": "O 100%; bends GeO₆ groups"}, {"frequency_cm-1": 535, "symmetry": "A1g", "area_percent_of_strongest": 100, "kinetic_energy_and_motion": "O 100%; stretches Ge–O symmetrically"}], "optical_modes_by_where_symmetry_allows_them": {"Raman": "A1g + Eg + 2T2g", "infrared": "6T1u", "neither Raman nor infrared": "A2u + Eu + T1g + 3T2u"}, "mean_electronic_permittivity": 3.37}, "ground_state": {"method": "r²SCAN", "program": "dft", "energy_above_hull_meV_per_atom": 71, "magnetic_order": "none"}, "notes_on_the_results": {"notes": ["In the vibration at 535 cm⁻¹, with the largest move of an atom taken as 0.1 Å, the first-order changes of length include +0.10 Å for Ge–O (1.97 Å long) and −0.02 to 0.00 Å for Ca–O (2.35 to 2.38 Å long, and changing most at 2.38).", "For the three strongest lines, the sites with at least 15% of the kinetic energy are: O2 (100%) in the A1g line at 535 cm⁻¹; O1 (76%) and O2 (24%) in the T2g line at 377 cm⁻¹; O2 (100%) in the Eg line at 312 cm⁻¹. An element's sites are numbered in the structure's order.", "A separate calculation of its harmonic spectrum, by frozen waves, found no imaginary mode at its own wavevectors."]}, "run_times": {"this_property": ["r²SCAN DFPT Γ-point phonons, permittivity and Born charges with their ground state (15 atoms, 4×4×4 k-mesh, further k-points of its own for the field's response): 73 s on 4 vCPUs (Intel Xeon 6975P-C).", "r²SCAN DFPT Raman tensors and χ⁽²⁾ with their ground state (15 atoms, 3×3×3 k-mesh, 4×4×4 k-mesh for the density and further k-points of its own for the field's response): 25 s on 16 vCPUs (AMD EPYC).", "Together these used 12 vCPU-minutes."]}}